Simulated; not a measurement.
{"formula": "Ba2ScNbO6", "space_group": "Fm-3m", "property": "dielectric response", "method": {"name": "r²SCAN perturbation theory, at 0 K", "program": "dft", "known_error": "In our tests against measurements, in r²SCAN, electronic permittivities under 5, in transition metals' compounds, were typically 10% off (4 crystals), and static ones over 40 were from 6 to 130% too high, the largest worst (8, mostly measured at room temperature)."}, "notes": ["The indices and the reflectance, at normal incidence, hold well below the gap and above the vibrations, and the polarisability is by Clausius and Mossotti's relation.", "Tensors have x along a and y in the plane of a and b, and a Born tensor is that of the atom at its site's listed position, with a row for each direction of the field.", "The listed frequencies are harmonic, at Γ and transverse, with each degenerate set given once. Stability away from Γ wasn't calculated.", "The remaining notes are on the crystal's structure and ground state.", "In a wide-gap oxide of Ti, V, Nb, Ta, Mo or W, the gap in r²SCAN is typically 0 to 15% below the measured edge of absorption, by our tests."], "caution": "Some of these results are doubtful; see the notes after them.", "structure": {"cell": {"a": 8.238}, "sites": [["Ba", "8c", 0.25, 0.25, 0.25], ["Sc", "4a", 0, 0, 0], ["Nb", "4b", 0.5, 0.5, 0.5], ["O", "24e", 0.2571, 0, 0]], "relaxed_in": "r²SCAN", "starting_structure": "a calculated one from the Materials Project"}, "values": {"static_permittivity": 47.8, "electronic_permittivity": 4.76, "ionic_permittivity": 43.0, "refractive_index": 2.18, "principal_refractive_indices": [2.181, 2.181, 2.181], "birefringence": 0.0, "reflectance_below_the_gap": 0.138, "electronic_polarisability_Å3_per_formula_unit": 18.6, "static_permittivity_tensor": [[47.8, 0, 0], [0, 47.8, 0], [0, 0, 47.8]], "electronic_permittivity_tensor": [[4.76, 0, 0], [0, 4.76, 0], [0, 0, 4.76]], "born_charges_e": [{"site": "Ba", "mean": 2.74}, {"site": "Sc", "mean": 5.05}, {"site": "Nb", "mean": 7.0}, {"site": "O", "mean": -2.92, "tensor": [[-4.77, 0, 0], [0, -2.0, 0], [0, 0, -2.0]]}], "infrared_active_frequencies_cm-1": [132, 212, 349, 504], "permittivity_that_each_adds": [17.6, 23.8, 0.02, 1.53], "other_optical_frequencies_cm-1": [109, 115, 238, 400, 502, 794], "highest_polar_longitudinal_frequency_cm-1": 698}, "measured": ["Measured on Ba2ScNbO6 (phase not stated): static permittivity 35.7 (ceramic, microwave)."], "ground_state": {"method": "r²SCAN", "program": "dft", "energy_above_hull_meV_per_atom": 0, "magnetic_order": "none"}, "notes_on_the_results": {"notes": ["The k-mesh may be coarse for the vibrations. It wasn't refined further, since a small error in their forces would change the static permittivity by under 4%.", "Of the 43.0 that the ions add to the mean permittivity, 23.8 comes from the vibration at 212 cm⁻¹ (kinetic energy 37% Sc, 36% O and 24% Nb) and 17.6 from that at 132 cm⁻¹ (43% Ba, 42% O and 12% Nb). The polar vibrations' mean frequency, weighted by what each adds and taken over inverse squares, is 167 cm⁻¹.", "The lowest optical vibration's kinetic energy is 100% O, and the highest one's 100% O.", "The structure's symmetry forbids piezoelectricity."]}, "run_times": {"this_property": ["r²SCAN DFPT Γ-point phonons, permittivity and Born charges with their ground state (10 atoms, 4×4×4 k-mesh, further k-points of its own for the field's response): 32 s on 4 vCPUs (Intel Xeon 6975P-C)."]}}